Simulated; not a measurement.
{"formula": "YVO2(SeO3)2", "space_group": "Aem2", "property": "surface energy and band edges", "of": {"face": "(1 1 1)", "terminations": ["O, with O at 0.29 Å, Y (out of YV) at 0.58 Å, O at 1.08 Å, Se at 1.26 Å, O at 1.61 Å, Se (out of OSe) at 1.72 Å and O at 1.89 Å beneath it as cut", "O (out of OSe), with V (out of YV) at 1.22 Å and O at 2.08 Å beneath it as cut"]}, "method": {"name": "r²SCAN on a slab", "program": "dft"}, "notes": ["The cut isn't flat, but goes round some atoms.", "The cut breaks 6.2 Y–O (2.31 to 2.44 Å) and 4.7 V–O (1.87 to 2.43 Å) bonds per nm², for the two new faces together.", "The slab's two sides differ, so its energy and stress are their means, and any pair of numbers is in the order of the terminations.", "The slab is bare and stoichiometric. A learned potential (PET-OMat) chose its cut.", "The remaining notes are on the crystal's structure and ground state.", "The gap in r²SCAN is typically 20 to 30% too narrow, by our tests."], "caution": "Some of these results are doubtful; see the notes after them.", "values": {"mean_surface_energy_J_per_m2": null, "ionisation_energy_eV": null, "electron_affinity_eV": null}, "structure": {"cell": {"a": 10.58, "b": 7.255, "c": 8.055}, "sites": [["Y", "4a", 0, 0, 0], ["V", "4b", 0.5, 0, 0.0095], ["Se", "4c", 0.2021, 0.25, 0.311], ["Se", "4c", 0.2738, 0.25, 0.8523], ["O", "4b", 0.5, 0, 0.2079], ["O", "4c", 0.1229, 0.25, 0.9269], ["O", "4c", 0.1375, 0.25, 0.5093], ["O", "4c", 0.4664, 0.25, 0.4711], ["O", "8d", 0.1122, 0.0697, 0.2433], ["O", "8d", 0.3242, 0.0626, 0.9665]], "relaxed_in": "r²SCAN", "starting_structure": "a measured one from the Crystallography Open Database", "slab": {"atoms": 120, "thickness_A": 24.0, "surface_cell": {"a": 5.42, "b": 11.89, "gamma": 87.3}}}, "ground_state": {"method": "r²SCAN", "program": "dft", "energy_above_hull_meV_per_atom": 14, "magnetic_order": "none"}, "notes_on_the_results": {"notes": ["As cut, the slab has an electric field inside, from a polar cut or from charge that passes between its sides, and it wasn't relaxed. Another termination of this face needn't have one. Such a field tilts a slab's levels, and makes its energy depend on its thickness. So its figures are unreliable, and none is given as a value."], "on_the_method": {"known_error": "None applies, since it gives no value."}}, "run_times": {"this_property": ["The learned potential PET-OMat, first guess at the structure, which DFT may not use (24 atoms): 14 s on 4 vCPUs (AMD EPYC).", "The learned potential PET-OMat, screening and relaxations of candidate slabs, 6 runs (at most 128 atoms): from 2.2 min (1 face) to 11 min (12 faces) on 16 vCPUs (AMD EPYC), summing to 28 min.", "r²SCAN single point, 31 runs: from 17 s (96 atoms, 2 k-points, cell with vacuum) to 8.8 min (120 atoms, 40 k-points, cell with vacuum) on 16 vCPUs (AMD EPYC), summing to 85 min.", "r²SCAN single point, 7 runs (24 atoms): from 16 s (40 k-points) to 42 s (54 k-points) on 4 vCPUs, summing to 3.8 min.", "r²SCAN relaxation in a fixed cell, 7 runs (cell with vacuum): from 94 s (144 atoms, 4 k-points, 9 steps) to 5.2 min (120 atoms, 25 k-points, 6 steps) on 16 vCPUs (AMD EPYC), summing to 22 min.", "r²SCAN single point with band energies, 3 runs (cell with vacuum): from 3.3 min (144 atoms, 6 k-points, bands at 14 k-points) to 7.5 min (120 atoms, 64 k-points, bands at 15 k-points) on 16 vCPUs (AMD EPYC), summing to 14 min.", "r²SCAN single point with band energies, 2 runs (24 atoms, bands at 1 k-point): 21 s (32 k-points) and 30 s (75 k-points) on 4 vCPUs (AMD EPYC).", "HSE06 single point with band energies (24 atoms, 75 k-points, bands at 1 k-point): 75 s on 16 vCPUs (AMD EPYC).", "HSE06 single point, 2 runs (96 atoms, 2 k-points, cell with vacuum): 1.7 to 1.9 min each on 16 vCPUs (AMD EPYC).", "Together these used 41 vCPU-hours.", "These runs were for 10 cuts of its faces together."]}}